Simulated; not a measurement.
{"title": "Next cycle's ligand exchange, on β-Si₃N₄(0001) with 6.0 NH₂ and 6.0 NH per nm²: first TaCl₅ binds at N–H and loses Cl as HCl; then NH₃ replaces the grafted group's Cl with NH₂, releasing HCl (four times); and in this step TaCl₅ binds at the grafted group's N–H and loses Cl as HCl", "sort": "next cycle's ligand exchange", "process": "Steps of this sort occur in a precursor's half-cycle of atomic layer deposition. These molecules and this surface are one of many combinations that were calculated for comparison, and need not be a working process.", "equation": "Ta–N–H* + TaCl₅ → Ta–N–TaCl₄* + HCl", "notation": "A star marks what is bound to the surface. The atoms before a grafted atom count the surface's hydrogens that its ligands have taken, and it may be bonded to more.", "surface": "β-Si₃N₄(0001) with 6.0 NH₂ and 6.0 NH per nm², carrying the product of N–H* + TaCl₅ → N–TaCl₄* + HCl, and then of N–TaCl₄* + NH₃ → N–TaCl₃(NH₂)* + HCl, and then of N–TaCl₃(NH₂)* + NH₃ → N–TaCl₂(NH₂)₂* + HCl, and then of N–TaCl₂(NH₂)₂* + NH₃ → N–TaCl(NH₂)₃* + HCl, and then of N–TaCl(NH₂)₃* + NH₃ → N–Ta(NH₂)₄* + HCl. Its Ta atom is bonded to one NH of the face's own", "molecules": ["TaCl₅, tantalum pentachloride", "NH₃, ammonia", "HCl, hydrogen chloride"], "series": [{"series": "on β-Si₃N₄(0001) with 6.0 NH₂ and 6.0 NH per nm², at a grafted M–NH₂: TaCl₅ binds at N–H and loses Cl as HCl", "what_changes": "the hydroxide or amide that is grafted beneath", "here": "Ta(NH₂)₄"}], "method": {"slab": "The slab was cut from the bulk crystal, with five atomic planes. Its lowest layers are held at the bulk's places, and their cut bonds are capped with H. Its top was annealed with the learned potential PET-MAD-S 1.6, and r²SCAN+rVV10 then chose among several forms. The cell has r²SCAN+rVV10's own lattice constants. The crystal's own narrow channels run straight through the slab, to its held back. For this record DFT relaxed all but the 60 held atoms of the slab's 171 (TaSi₄₅N₇₃H₅₂), in a periodic cell of 13.16 by 13.16 Å at 120° (1.50 nm²) that is 27.5 Å high. Any DFT that went into making the slab beforehand, as for its lattice constants, was done in our DFT code, another plane-wave PAW code.", "dft": "Plane-wave PAW DFT in VASP 6.6.1, with a cutoff of 500 eV, the Γ point alone, Gaussian smearing of 0.01 eV and a dipole correction. Each gas is one molecule in a box, at the same cutoff. The PAW datasets are VASP's Cl_h, H_GW, N_GW_new, Si and Ta_sv_GW, whose projectors are applied in real space on slabs. Structures were converged on r²SCAN+rVV10's own forces, to 0.03 eV/Å unless a doubt says otherwise, by our optimiser, in which a learned potential only chooses the next point. Each energy is then a single point from a fresh start, with its total moment held at a whole number. Where a closed shell on a slab had orbitals that polarise easily, or a narrow gap, a start with opposed moments was tried too, and a triplet if that won, if the gap was narrow or, in r²SCAN+rVV10, if one atom had filled and empty levels close together. A molecule with a small gap was tried at other total moments. Other methods began from r²SCAN+rVV10's moments, and on a slab kept an open shell's total. The lowest state is given, and that search can miss a lower one. The values in HSE06-D3(BJ), rev-vdW-DF2 and RPBE are such single points on r²SCAN+rVV10's structures, and not those methods' own minima or saddles. RPBE has no dispersion term, so can put a state that dispersion binds, as it does a large adsorbed molecule, far too high. Short launches in RPBE start each run, seed its spins, and print the charges of r²SCAN+rVV10's orbitals, which they then hold still. Their energies and forces, of which VASP can warn, aren't used.", "search": "Paths were searched with the potential PET-MAD (PET-MAD-S 1.6, learned from r²SCAN without spin), with D3(BJ) added. From 24 choices of reacting atoms it relaxed 224 poses with the bonds half made, tried to climb from 32 of them to saddles, and drove the bonds from 20 other starts, and found 30 paths, repeats included. The choices were of these sorts: at an NH₂ bonded to one Ta, with that group's own hydrogen; at an NH₂ bonded to one Ta, with the proton brought to an NH₂ bonded to one Ta; at an NH₂ bonded to one Ta, with the proton brought to an NH bonded to one Si and one Ta. A second learned potential made 185 further searches for saddles and relaxed 200 poses of the adsorbed gas. The path that is given began as the second potential's proposal. 5 of the lowest paths were then tried in DFT. The record gives one that runs downhill from the gas if there is one, and otherwise the lowest, preferring those without side reactions. Each saddle has a negative curvature in DFT, and was followed down on both sides. A lower path, or another reaction altogether, may exist. Any barrier between the gas and the path's start wasn't searched for in DFT.", "clusters": "A value “on a cluster” is the slab's in HSE06-D3(BJ), plus the named method's less HSE06-D3(BJ)'s on H10Cl5N5Ta2, which is cut from each structure around the reacting atoms, with H on its 1 cut bonds. A gas is its own cluster. Those runs are PySCF's, all-electron and scalar-relativistic (X2C), with density fitting and no counterpoise correction. The functionals are in x2c-TZVPPall with added diffuse functions, and the VV10 and rVV10 terms are evaluated on densities that were converged without them. Whatever the cluster leaves out, such as most of a molecule's binding by dispersion, stays the hybrid's. As a test of the cut, the change from r²SCAN+rVV10 to HSE06-D3(BJ) in the barrier differs by 0.05 eV between cluster and slab, or 8% of that value. In six other cases, ωB97M-V's values on a cluster lay a mean 0.07 eV (6%) from its values on the whole slab in our DFT code, mostly binding more, and 0.19 eV (25%) for one adsorption.", "zero_point_terms": "They are harmonic, from the vibrations of 13 atoms at and around the reacting bonds, with all the others held. Each is for r²SCAN+rVV10's own states, and needn't suit a method whose value is between others. DFT's are from central differences of 0.03 Å, which soften the turning of an X–H, so that a free H₂'s or HF's reads up to about 200i cm⁻¹. "}, "known_errors": ["This sort of step missed our check against measurements. Against 4 measured apparent activation energies, of silanes with silica's OH and of water with Al–CH₃, with zero-point terms added, r²SCAN+rVV10 was off by 0.27 eV on average (31% of their mean size), and too low in 2. On the same structures the error was 0.26 eV (30%) in HSE06-D3(BJ), 0.28 eV (33%) in rev-vdW-DF2, 0.48 eV (56%) in RPBE. Of 5 differences over 0.3 eV between those cases, r²SCAN+rVV10 had the right sign in 3, and was off by 0.45 eV (55%) on average. One reference was measured in supercritical CO₂, and one is our slope through two measured rates. No barrier of a metal precursor, or on a nitride, was checked. As a rough test of energies, one molecule's ligand exchanges in r²SCAN+rVV10 released this share of a whole cycle's measured heat, which includes the film's condensation: 72% for Al₂O₃. These checks, and any counts of repeated searches, are from calculations in our DFT code, another code. On our DFT code's structures for 81 cases, VASP's barriers and energies differed from that code's by a mean 0.016 eV in r²SCAN+rVV10 (1.4% of their mean size), by 0.009 eV or less in HSE06-D3(BJ) and RPBE (under 1%), and by 0.031 eV in rev-vdW-DF2 (3%). In the 38 quickest of 64 cases that were repeated whole, r²SCAN+rVV10's values differed by a median 0.013 eV (1%). But three of those searches ended with another path or site, and had values up to fourfold, or 1.5 eV, apart.", "In 97 random steps of this kind, searched with one potential, a second search with twice the tries found a path more than 0.1 eV lower, or one with no barrier, in 16, where barriers averaged 0.9 eV. Three slower ones hadn't ended, and neither search can find a mechanism that wasn't among its routes.", "In our DFT code, a finer k-mesh moved barriers and reaction energies by under 0.01 eV on average (under 1%), and by 0.17 eV at most.", "Energies are electronic ones, extrapolated to no smearing, with no zero-point, thermal or entropy terms and no spin–orbit coupling. They hold for this slab and coverage, and the slab's size wasn't varied for this case."], "doubts": ["Some of these results are doubtful; see the notes after them."], "reacting_bonds": {"site_and_mechanism": "at an NH₂ bonded to one Ta, with the proton brought to an NH₂ bonded to one Ta (as the search began, since a pair that it drew together doesn't meet on the path)", "bonds_to_form": ["Ta172–N160"], "bonds_to_break": ["N160–H161", "Ta172–Cl173"], "pairs_that_the_search_drew_together": ["H161–Cl173", "H161–N169"]}, "outcome": "Two saddles were found on the path. The path's largest rise is from the adsorbed complex to the products apart.", "values": [{"quantity": "barrier", "definition": "The energy of saddle 2 less that of the adsorbed complex. It's the path's largest rise from a minimum to a later saddle. The path itself starts 0.07 eV above the latter, and no barrier between those two was calculated.", "eV": {"r²SCAN+rVV10": 0.71, "HSE06-D3(BJ)": 0.63, "rev-vdW-DF2": 0.65, "RPBE": 0.74, "ωB97M-V on a cluster": 0.63}, "agreement": "The slab's 3 methods with dispersion span 0.08 eV, or 11% of r²SCAN+rVV10's value.", "zero_point_term_to_add_eV": {"r²SCAN+rVV10": -0.13}}, {"quantity": "saddle's energy from the gas", "definition": "The energy of saddle 2 less that of the reactants apart. It's negative where the saddle lies below the gas's level.", "eV": {"r²SCAN+rVV10": -1.42, "HSE06-D3(BJ)": -1.57, "rev-vdW-DF2": -1.23, "RPBE": 0.06, "ωB97M-V on a cluster": -1.63}, "agreement": "The slab's 3 methods with dispersion agree on the sign, and span 0.34 eV, or 24% of r²SCAN+rVV10's value. RPBE, without dispersion, has the opposite sign to r²SCAN+rVV10.", "zero_point_term_to_add_eV": {"r²SCAN+rVV10": -0.12}}, {"quantity": "reverse barrier, out of an earlier well", "definition": "The energy of saddle 1 less that of intermediate 1. It's the largest such rise on the way back from the path's end. Intermediate 1 comes before the step's own change is complete, and from the path's end back to it the largest rise is only 0.05 eV in r²SCAN+rVV10.", "eV": {"r²SCAN+rVV10": 0.29, "HSE06-D3(BJ)": 0.29, "rev-vdW-DF2": 0.28, "RPBE": 0.26, "ωB97M-V on a cluster": 0.25}, "agreement": "The slab's 3 methods with dispersion span 0.01 eV, or 3% of r²SCAN+rVV10's value.", "zero_point_term_to_add_eV": {"r²SCAN+rVV10": 0.03}}, {"quantity": "largest rise", "definition": "Each method's own largest rise from one state to a later one, between the reactants and the products, among the states that it calculated. In r²SCAN+rVV10 it's from the adsorbed complex to the products apart.", "eV": {"r²SCAN+rVV10": 1.12, "HSE06-D3(BJ)": 1.03, "rev-vdW-DF2": 1.04, "RPBE": 0.74, "ωB97M-V on a cluster": 0.99}, "agreement": "The slab's 3 methods with dispersion span 0.09 eV, or 8% of r²SCAN+rVV10's value.", "zero_point_term_to_add_eV": {"r²SCAN+rVV10": -0.16}}, {"quantity": "adsorption energy", "definition": "The energy of the adsorbed complex less that of the reactants apart. It's negative where the gas binds, before it reacts. Only places near the reacting sites were searched.", "eV": {"r²SCAN+rVV10": -2.13, "HSE06-D3(BJ)": -2.2, "rev-vdW-DF2": -1.88, "RPBE": -0.68, "ωB97M-V on a cluster": -2.26}, "agreement": "The slab's 3 methods with dispersion agree on the sign, and span 0.32 eV, or 15% of r²SCAN+rVV10's value. RPBE, without dispersion, has the same sign as r²SCAN+rVV10.", "zero_point_term_to_add_eV": {"r²SCAN+rVV10": 0.01}}, {"quantity": "reaction energy", "definition": "The energy of the products apart less that of the reactants apart. It's negative where the step releases energy. The surface after was relaxed from this path's end, and may not be in its lowest form.", "eV": {"r²SCAN+rVV10": -1.01, "HSE06-D3(BJ)": -1.17, "rev-vdW-DF2": -0.84, "RPBE": 0.05, "ωB97M-V on a cluster": -1.27}, "agreement": "The slab's 3 methods with dispersion agree on the sign, and span 0.33 eV, or 33% of r²SCAN+rVV10's value. RPBE, without dispersion, has the opposite sign to r²SCAN+rVV10.", "zero_point_term_to_add_eV": {"r²SCAN+rVV10": -0.14}}, {"quantity": "reaction energy to the lowest product found", "definition": "The same equation's energy, to the lowest product of a separate search over sites and conformers, which a learned potential proposed and DFT relaxed. No path to that product was calculated. This case's series take this value. Its route or site, before it relaxed: at an NH₂ bonded to one Ta, with the proton brought to an NH₂ bonded to one Ta. In it N160 is bonded to H162, Ta159 and Ta172; N169 is bonded to H170, H171 and Ta159; Ta172 is bonded to N160, N163, Cl175, Cl176, Cl173 and Cl177.", "eV": {"r²SCAN+rVV10": -1.12, "HSE06-D3(BJ)": -1.3, "rev-vdW-DF2": -0.96, "RPBE": -0.15}, "agreement": "The slab's 3 methods with dispersion agree on the sign, and span 0.34 eV, or 30% of r²SCAN+rVV10's value. RPBE, without dispersion, has the same sign as r²SCAN+rVV10."}, {"quantity": "reaction energy before anything leaves", "definition": "The energy of the path's end less that of the reactants apart.", "eV": {"r²SCAN+rVV10": -1.47, "HSE06-D3(BJ)": -1.63, "rev-vdW-DF2": -1.28, "RPBE": 0.01, "ωB97M-V on a cluster": -1.67}, "agreement": "The slab's 3 methods with dispersion agree on the sign, and span 0.35 eV, or 24% of r²SCAN+rVV10's value.", "zero_point_term_to_add_eV": {"r²SCAN+rVV10": -0.11}}, {"quantity": "desorption energy of what leaves", "definition": "The energy of the products apart less that of the path's end. It includes the surface's relaxation afterwards, and no barrier to it was searched for.", "eV": {"r²SCAN+rVV10": 0.45, "HSE06-D3(BJ)": 0.46, "rev-vdW-DF2": 0.44, "RPBE": 0.04, "ωB97M-V on a cluster": 0.39}, "agreement": "The slab's 3 methods with dispersion agree on the sign, and span 0.02 eV, or 4% of r²SCAN+rVV10's value. RPBE, without dispersion, has the same sign as r²SCAN+rVV10.", "zero_point_term_to_add_eV": {"r²SCAN+rVV10": -0.03}}], "rate_constants": {"about": "log₁₀ of rates in s⁻¹ over one saddle at one site, by harmonic transition-state theory. Each takes its method's energies, and r²SCAN+rVV10's quantum vibrations of the atoms that the zero-point terms cover, with those under 50 cm⁻¹ raised to that. The spread is that of the methods with dispersion. It isn't the whole error, since tunnelling, other paths, anharmonic motion and the other atoms' entropy are left out. None is given where a barrier is too low for the theory, or from a molecule that the method binds by under 3kT. They haven't been checked against measurements, and aren't rates of growth or etching.", "tables": [{"of": "From the adsorbed complex over saddle 2. The molecule can desorb instead, so this doesn't rank gases by how readily they react. The products lie above this saddle, so the whole step can be far slower.", "rates": [{"celsius": 100, "log10_per_second": {"r²SCAN+rVV10": 5.3, "HSE06-D3(BJ)": 6.4, "rev-vdW-DF2": 6.1, "RPBE": 4.9, "ωB97M-V on a cluster": 6.5}, "spread_in_decades": 1.2}, {"celsius": 200, "log10_per_second": {"r²SCAN+rVV10": 7.0, "HSE06-D3(BJ)": 7.9, "rev-vdW-DF2": 7.7, "RPBE": 6.8, "ωB97M-V on a cluster": 8.0}, "spread_in_decades": 1.0}, {"celsius": 300, "log10_per_second": {"r²SCAN+rVV10": 8.2, "HSE06-D3(BJ)": 8.9, "rev-vdW-DF2": 8.7, "RPBE": 7.9, "ωB97M-V on a cluster": 8.9}, "spread_in_decades": 0.7}, {"celsius": 400, "log10_per_second": {"r²SCAN+rVV10": 9.0, "HSE06-D3(BJ)": 9.6, "rev-vdW-DF2": 9.4, "RPBE": 8.8, "ωB97M-V on a cluster": 9.6}, "spread_in_decades": 0.6}]}, {"of": "Backwards from intermediate 1 over saddle 1.", "rates": [{"celsius": 100, "log10_per_second": {"r²SCAN+rVV10": 7.8, "HSE06-D3(BJ)": 7.7, "rev-vdW-DF2": 7.8, "RPBE": 8.1, "ωB97M-V on a cluster": 8.2}, "spread_in_decades": 0.5}, {"celsius": 200, "log10_per_second": {"r²SCAN+rVV10": 8.7, "HSE06-D3(BJ)": 8.6, "rev-vdW-DF2": 8.7, "RPBE": 8.9, "ωB97M-V on a cluster": 9.0}, "spread_in_decades": 0.4}, {"celsius": 300, "log10_per_second": {"r²SCAN+rVV10": 9.2, "HSE06-D3(BJ)": 9.2, "rev-vdW-DF2": 9.3, "RPBE": 9.5, "ωB97M-V on a cluster": 9.5}, "spread_in_decades": 0.3}, {"celsius": 400, "log10_per_second": {"r²SCAN+rVV10": 9.6, "HSE06-D3(BJ)": 9.6, "rev-vdW-DF2": 9.7, "RPBE": null, "ωB97M-V on a cluster": 9.9}, "spread_in_decades": 0.3}]}]}, "notes": ["HSE06-D3(BJ)'s exact exchange is on VASP's coarser grid (PRECFOCK = Fast). "], "states": {"about": "All of these are r²SCAN+rVV10's, unless a key names another method. An atom's number is its place in the cell, and a bonded neighbour is any atom within about 1.3 times the sum of the covalent radii, which at a saddle can be a mere contact. Energies count from the surface before the step, with any arriving gas far away. An imaginary wavenumber is from DFT's curvature along a direction that the optimiser's model gave, so its size is roughly a lower limit. Stiff vibrations are the harmonic ones above 1300 cm⁻¹, of the atoms around the reacting bonds alone. A slab's gap and edges are those of the whole thin slab at its k-points, surface states and underside included, so they aren't the material's own. Where a molecule has no bound empty level, its LUMO is a state of its box. The dipole is the whole cell's, and is positive where its positive end is on top. Bader's charges are from VASP's smooth valence density, in basins that critic2 found, and in tests lay up to 0.23 e from those of our DFT code (about 6% of Si's, and 10% of H's). ", "in_order": [{"state": "the surface before the step", "is": "a minimum", "lengths_Å": {"N160–H161": 1.01, "H161–N169": 2.81}, "stiff_vibrations_per_cm": [1519, 1541, 3477, 3524, 3567, 3633], "bonded_neighbours_Å": {"N160": "H161 1.01, H162 1.01, Ta159 2.00", "H161": "N160 1.01", "N169": "H170 1.01, H171 1.02, Ta159 2.05"}, "bader_charges_e": {"N160": -1.4, "H161": 0.42, "N169": -1.38}, "gap_eV": {"r²SCAN+rVV10": 3.38, "HSE06-D3(BJ)": 4.1}, "band_edges_from_the_vacuum_eV": {"r²SCAN+rVV10": {"highest_filled": -4.36, "lowest_empty": -0.98}, "HSE06-D3(BJ)": {"highest_filled": -4.96, "lowest_empty": -0.86}}, "dipole_e_Å": 0.65}, {"state": "the arriving gas", "is": "a molecule of TaCl₅", "lengths_Å": {"Ta172–Cl173": 2.27}, "bonded_neighbours_Å": {"Ta172": "Cl175 2.27, Cl174 2.27, Cl173 2.27, Cl177 2.32, Cl176 2.32", "Cl173": "Ta172 2.27"}, "bader_charges_e": {"Ta172": 2.5, "Cl173": -0.48}, "homo_lumo_gap_eV": {"r²SCAN+rVV10": 3.79, "HSE06-D3(BJ)": 4.65}}, {"state": "the adsorbed complex", "is": "a minimum off the path, the lowest that was found with the gas whole and none of the step's bonds parted, which may lie at another site", "energy_eV": -2.13, "lengths_Å": {"Ta172–Cl173": 2.36, "Ta172–N163": 2.19, "Ta172–H165": 2.66}, "stiff_vibrations_per_cm": [1534, 1537, 3471, 3482, 3562, 3590], "bonded_neighbours_Å": {"N163": "H165 1.03, H164 1.03, Ta172 2.19, Ta159 2.29", "H165": "N163 1.03", "Ta172": "N163 2.19, Cl175 2.31, Cl176 2.32, Cl173 2.36, Cl174 2.36, Cl177 2.37", "Cl173": "Ta172 2.36"}, "bader_charges_e": {"N163": -1.43, "H165": 0.45, "Ta172": 2.6, "Cl173": -0.58, "sum over the atoms from the gas": -0.23}, "gap_eV": {"r²SCAN+rVV10": 1.32, "HSE06-D3(BJ)": 2.18}, "dipole_e_Å": -0.25, "other_bonds_since_the_reactants": "N163–Ta172 formed"}, {"state": "the path's start", "is": "a minimum", "energy_eV": -2.06, "lengths_Å": {"Ta172–N160": 2.23, "N160–H161": 1.02, "Ta172–Cl173": 2.46, "H161–Cl173": 2.47, "H161–N169": 3.05}, "other_bonds_since_the_reactants": "Ta159–Cl177 and N163–Ta172 formed"}, {"state": "saddle 1", "is": "a saddle", "energy_eV": -1.65, "lengths_Å": {"Ta172–N160": 2.15, "N160–H161": 1.03, "Ta172–Cl173": 3.34, "H161–Cl173": 2.12, "H161–N169": 3.16}, "angles_deg": {"H161–N160–Ta172": 105, "Cl173–Ta172–N160": 60}, "stiff_vibrations_per_cm": [1540, 1544, 3174, 3273, 3324, 3557], "bonded_neighbours_Å": {"N160": "H162 1.03, H161 1.03, Ta172 2.15, Ta159 2.15", "H161": "N160 1.03", "N169": "H170 1.01, H171 1.02, Ta159 1.96", "Ta172": "N160 2.15, N163 2.25, Cl175 2.29, Cl176 2.31, Cl174 2.34, Cl177 2.43", "Cl173": "none"}, "bader_charges_e": {"N160": -1.48, "H161": 0.51, "N169": -1.39, "Ta172": 2.58, "Cl173": -0.75}, "gap_eV": {"r²SCAN+rVV10": 1.38, "HSE06-D3(BJ)": 2.25}, "dipole_e_Å": -0.49, "other_bonds_since_the_reactants": "Ta159–Cl177 and N163–Ta172 formed"}, {"state": "intermediate 1", "is": "a minimum", "energy_eV": -1.94, "lengths_Å": {"Ta172–N160": 2.11, "N160–H161": 1.06, "Ta172–Cl173": 4.31, "H161–Cl173": 2.05, "H161–N169": 3.13}, "stiff_vibrations_per_cm": [1520, 1536, 2749, 3228, 3379, 3558], "bonded_neighbours_Å": {"N160": "H162 1.03, H161 1.06, Ta172 2.11, Ta159 2.20", "H161": "N160 1.06", "N169": "H170 1.01, H171 1.02, Ta159 1.95", "Ta172": "N160 2.11, N163 2.20, Cl175 2.27, Cl176 2.32, Cl174 2.32, Cl177 2.42", "Cl173": "none"}, "bader_charges_e": {"N160": -1.49, "H161": 0.52, "N169": -1.39, "Ta172": 2.6, "Cl173": -0.77}, "gap_eV": {"r²SCAN+rVV10": 1.14, "HSE06-D3(BJ)": 1.97}, "dipole_e_Å": -0.23, "other_bonds_since_the_reactants": "Ta159–Cl177 and N163–Ta172 formed"}, {"state": "saddle 2", "is": "a saddle", "energy_eV": -1.42, "lengths_Å": {"Ta172–N160": 1.93, "N160–H161": 2.48, "Ta172–Cl173": 4.45, "H161–Cl173": 1.3, "H161–N169": 3.92}, "angles_deg": {"H161–N160–Ta172": 91, "Cl173–Ta172–N160": 49}, "imaginary_wavenumber_per_cm": 294, "stiff_vibrations_per_cm": [1521, 2746, 3298, 3482, 3589], "bonded_neighbours_Å": {"N160": "H162 1.03, Ta172 1.93, Ta159 2.12", "H161": "Cl173 1.30", "N169": "H170 1.01, H171 1.01, Ta159 1.97", "Ta172": "N160 1.93, N163 2.19, Cl175 2.34, Cl176 2.34, Cl174 2.38, Cl177 2.47", "Cl173": "H161 1.30"}, "bader_charges_e": {"N160": -1.46, "H161": 0.35, "N169": -1.4, "Ta172": 2.58, "Cl173": -0.37}, "gap_eV": {"r²SCAN+rVV10": 1.89, "HSE06-D3(BJ)": 2.77}, "dipole_e_Å": -0.55, "other_bonds_since_the_reactants": "Ta159–Cl177 and N163–Ta172 formed"}, {"state": "the path's end", "is": "a minimum", "energy_eV": -1.47, "lengths_Å": {"Ta172–N160": 1.91, "N160–H161": 3.09, "Ta172–Cl173": 4.46, "H161–Cl173": 1.31, "H161–N169": 4.52}, "stiff_vibrations_per_cm": [1520, 2478, 3306, 3483, 3590], "bonded_neighbours_Å": {"N160": "H162 1.03, Ta172 1.91, Ta159 2.10", "H161": "Cl173 1.31", "N169": "H170 1.01, H171 1.01, Ta159 1.97", "Ta172": "N160 1.91, N163 2.18, Cl176 2.34, Cl175 2.37, Cl174 2.38, Cl177 2.47", "Cl173": "H161 1.31"}, "bader_charges_e": {"N160": -1.43, "H161": 0.37, "N169": -1.39, "Ta172": 2.59, "Cl173": -0.4}, "gap_eV": {"r²SCAN+rVV10": 1.82, "HSE06-D3(BJ)": 2.72}, "dipole_e_Å": -0.5, "other_bonds_since_the_reactants": "Ta159–Cl177 and N163–Ta172 formed"}, {"state": "the surface after the step", "is": "a minimum", "lengths_Å": {"Ta172–N160": 1.93}, "stiff_vibrations_per_cm": [1518, 3381, 3487, 3593], "bonded_neighbours_Å": {"N160": "H162 1.02, Ta172 1.93, Ta159 2.08", "N169": "H170 1.01, H171 1.01, Ta159 1.97", "Ta172": "N160 1.93, N163 2.20, Cl175 2.32, Cl176 2.35, Cl174 2.38, Cl177 2.48"}, "bader_charges_e": {"N160": -1.44, "N169": -1.39, "Ta172": 2.59}, "gap_eV": {"r²SCAN+rVV10": 2.0, "HSE06-D3(BJ)": 2.9}, "band_edges_from_the_vacuum_eV": {"r²SCAN+rVV10": {"highest_filled": -5.84, "lowest_empty": -3.84}, "HSE06-D3(BJ)": {"highest_filled": -6.44, "lowest_empty": -3.54}}, "dipole_e_Å": -0.57, "other_bonds_since_the_reactants": "Ta159–Cl177 and N163–Ta172 formed"}, {"state": "the leaving gas", "is": "a molecule of HCl", "lengths_Å": {"H161–Cl173": 1.28}, "stiff_vibrations_per_cm": [2977], "bonded_neighbours_Å": {"H161": "Cl173 1.28", "Cl173": "H161 1.28"}, "bader_charges_e": {"H161": 0.29, "Cl173": -0.29}, "homo_lumo_gap_eV": {"r²SCAN+rVV10": 7.8, "HSE06-D3(BJ)": 8.31}}]}, "structures": {"about": "Positions in Å of the reacting groups and the atoms that hold them, with the vacuum along +z. The slab is periodic in its plane, so two bonded atoms may be printed a cell apart. The minima and saddles are r²SCAN+rVV10's.", "the path's start": "Ta159 2.11 8.85 16.31; N160 2.98 6.88 16.40; H161 2.33 6.12 16.61; H162 3.52 6.55 15.59; N163 4.25 8.88 16.73; N169 0.26 8.35 16.77; H170 -0.09 8.11 17.69; H171 -0.48 8.21 16.07; Ta172 4.45 7.07 18.07; Cl173 3.87 4.68 17.89; Cl174 6.01 8.70 18.93; Cl175 4.62 6.37 20.29; Cl176 6.25 6.42 16.67; Cl177 2.41 8.17 18.91", "saddle 1": "Ta159 1.97 8.76 16.29; N160 2.90 6.82 16.31; H161 2.30 5.98 16.41; H162 3.51 6.57 15.52; N163 4.09 8.82 16.96; N169 0.11 8.24 16.62; H170 -0.28 7.95 17.50; H171 -0.60 8.16 15.88; Ta172 4.10 6.88 18.09; Cl173 2.68 4.02 17.11; Cl174 5.44 8.26 19.43; Cl175 4.05 5.42 19.86; Cl176 5.91 6.05 16.93; Cl177 2.03 7.84 18.90", "saddle 2": "Ta159 2.16 8.84 16.30; N160 3.33 7.08 16.44; H161 2.58 5.02 17.59; H162 3.45 6.44 15.65; N163 4.26 9.38 16.81; N169 0.38 8.16 16.80; H170 0.07 7.94 17.73; H171 -0.31 7.85 16.11; Ta172 4.54 7.49 17.89; Cl173 1.89 3.98 17.24; Cl174 6.02 8.81 19.21; Cl175 4.31 5.65 19.31; Cl176 6.35 6.56 16.73; Cl177 2.56 8.44 19.02", "the path's end": "Ta159 2.17 8.84 16.29; N160 3.37 7.11 16.37; H161 2.84 4.50 17.94; H162 3.40 6.39 15.64; N163 4.27 9.37 16.85; N169 0.40 8.12 16.78; H170 0.11 7.87 17.71; H171 -0.28 7.82 16.10; Ta172 4.53 7.45 17.85; Cl173 2.05 3.81 17.16; Cl174 5.98 8.68 19.29; Cl175 4.22 5.52 19.19; Cl176 6.38 6.53 16.75; Cl177 2.56 8.37 19.02"}, "notes_on_the_results": {"doubts": ["Off the path, the search met a minimum at -2.53 eV in r²SCAN+rVV10, in which bonds have already changed (N160–H161 parted). So there may be an easier way, and no value counts from it.", "At saddle 2 none of the step's own bonds is clearly forming or breaking: each is either well beyond a bond's length or little changed by the unstable mode, in which H161 moves most. So it's either a very loose saddle or that of another motion on the way, such as a group's turning. Values that rest on it are this path's, and a better path may lie lower."]}, "run_times": ["search for the lowest product with the learned potential PET-MAD and D3(BJ), 6 runs (165 to 177 atoms): 679 to 1,334 s each on 16 vCPUs (AMD EPYC, Intel Xeon).", "first guesses at the step's saddles with the learned potential PET-MAD and D3(BJ), 6 runs (165 to 177 atoms): 619 to 1,138 s each on 16 vCPUs (AMD EPYC, Intel Xeon).", "relaxations with a learned potential, and not DFT, 7 runs (163 to 177 atoms): 26 to 66 s each on one shared H100.", "checks of the proposed structures with the learned potential PET-MAD and D3(BJ), 7 runs (165 to 177 atoms): 49 to 477 s each on 8 vCPUs (AMD EPYC, Intel Xeon).", "search for the step's paths with the learned potential PET-MAD and D3(BJ) (177 atoms): 11,707 s on 16 vCPUs (AMD EPYC).", "searches for saddles and their ends with a learned potential, and not DFT, 3 runs (177 atoms): 38 to 384 s each on one shared H100.", "single points of a molecule or a capped cluster in HSE06-D3(BJ), ωB97M-V, r²SCAN+rVV10, in a triple-zeta basis, in PySCF, 3 runs (2 to 16 atoms): 6 to 116 s each on 8 vCPUs (AMD EPYC).", "single points of a molecule or a capped cluster in HSE06-D3(BJ), ωB97M-V, r²SCAN+rVV10, in a triple-zeta basis, in PySCF, 6 runs (20 to 22 atoms): 311 to 1,412 s each on 16 vCPUs (AMD EPYC, Intel Xeon)."]}